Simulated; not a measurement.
{"formula": "Ca3CoC4", "space_group": "C2/m", "property": "plasma frequency and Fermi velocity", "method": {"name": "r²SCAN", "program": "The DFT code and BoltzTraP2 26.3.1", "known_error": "In our tests on 28 metals, its plasma frequencies missed the measured ones by 13% in the median and were mostly too high, most of all in the magnets Fe and FeSn, at 1.7 and 2.6 times the measured."}, "notes": ["BoltzTraP2 interpolated the bands from 636 irreducible k-points. The sums over the Fermi surface are at 300 K, without spin–orbit coupling. The plasma frequency is Drude's, unscreened. All electrons are taken to have one mean free path λ, which isn't calculated. Correlations that make electrons heavier are left out.", "These are the figures of the magnetic order that is given, and can change much with that order.", "The remaining notes are on the crystal's structure and ground state.", "r²SCAN puts the magnetic metals Cr, Fe and Co too low in energy beside many of their compounds, so one that has been made can seem unstable, most of all where that element is among its competing phases.", "r²SCAN can give a metal moments that are too large, or that the real one lacks, and can choose the wrong order."], "values": {"plasma_frequency_eV": 2.31, "rms_fermi_velocity_1e5_m_per_s": 4.35, "resistivity_times_mean_free_path_1e-16_ohm_m2": 40.7, "lowest_plasma_frequency_eV": 0.87, "highest_plasma_frequency_eV": 3.33, "resistivity_times_mean_free_path_along_best_axis_1e-16_ohm_m2": 19.7, "resistivity_times_mean_free_path_along_worst_axis_1e-16_ohm_m2": 271}, "structure": {"cell": {"a": 15.151, "b": 3.585, "c": 4.651, "beta": 103.85}, "sites": [["Ca", "2a", 0, 0, 0], ["Ca", "4i", 0.1704, 0, 0.7094], ["Co", "2d", 0, 0.5, 0.5], ["C", "4i", 0.3438, 0, 0.8262], ["C", "4i", 0.4051, 0, 0.6716]], "relaxed_in": "r²SCAN", "starting_structure": "a calculated one from the Alexandria database"}, "ground_state": {"method": "r²SCAN", "program": "dft", "energy_above_hull_meV_per_atom": 84, "magnetic_order": "antiferromagnetic"}, "notes_on_the_results": {"notes": ["The plasma frequency is 3.33 eV at 2° from c, 2.05 along b and 0.87 at 2° from the normal to the bc plane, with a root mean square of 2.31. On their own k-mesh, these sums have 0.17 states per eV and atom at the Fermi level.", "The resistivity times λ is 19.7 × 10⁻¹⁶ Ω m² along c, 52.4 along b and 271 normal to the bc plane, with a harmonic mean of 40.7."]}, "run_times": {"this_property": ["r²SCAN single point with band energies, 5 runs (16 atoms, 432 k-points, spin-polarised): from 32 s (bands at 104 k-points) to 2.0 min (bands at 320 k-points) on 16 vCPUs, summing to 5.4 min.", "BoltzTraP2, band interpolation and Boltzmann transport, 3 runs (16 atoms, 8 bands): from 3 s (262 irreducible k-points) to 5 s (104 irreducible k-points) on 4 vCPUs (Intel Xeon), summing to 12 s.", "Together these used 87 vCPU-minutes."]}}